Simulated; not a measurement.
{"formula": "Sr2MgAu3Sn4", "space_group": "P-4m2", "property": "electric field gradients and quadrupole couplings", "method": {"name": "r²SCAN", "program": "dft", "known_error": "These runs use's own PAW data, which differ from the ground state's."}, "notes": ["The gradients are for atoms at rest. Vzz is the tensor's principal value of largest size. A coupling is the size of eQVzz/h, for the isotope's tabulated quadrupole moment Q (Stone, IAEA, INDC(NDS)-0833, 2021). A site's number counts its element's sites in the structure's order.", "Spin–orbit coupling is left out, which can move the gradients at and beside Au and Sn. In our tests it moved some heavy elements' by next to nothing, and Bi's in Bi₂Se₃ by over half.", "The remaining notes are on the crystal's structure and ground state.", "r²SCAN puts grey tin, the reference for Sn, about 0.1 eV per atom too far below white tin, the metal (against the real difference in Mehl et al., arXiv:2010.07168). So a metal's formation energy can be about 0.1 eV too high for each Sn atom, as our fit to measured intermetallics also finds, with a wide scatter. That changes its energy above the hull only where elemental Sn is a competing phase."], "caution": "Some of these results are doubtful; see the notes after them.", "values": {"sites": {"Sr": {"Vzz_1e21_V_per_m2": 3.2, "asymmetry": 0.21, "isotope": "87Sr", "quadrupole_coupling_size_MHz": 23.6, "highest_NQR_line_MHz": 3.91}, "Mg": {"Vzz_1e21_V_per_m2": -0.95, "asymmetry": 0.0, "isotope": "25Mg", "quadrupole_coupling_size_MHz": 4.57, "highest_NQR_line_MHz": 1.37}, "Au1": {"Vzz_1e21_V_per_m2": -5.01, "asymmetry": 0.0, "Vzz_axis": "along c", "isotope": "197Au", "quadrupole_coupling_size_MHz": 66.2, "highest_NQR_line_MHz": 33.1}, "Au2": {"Vzz_1e21_V_per_m2": -12.4, "asymmetry": 0.02, "Vzz_axis": "along c (towards a neighbouring Sn)", "isotope": "197Au", "quadrupole_coupling_size_MHz": 163, "highest_NQR_line_MHz": 81.7}, "Sn1": {"Vzz_1e21_V_per_m2": -12.9, "asymmetry": 0.0}, "Sn2": {"Vzz_1e21_V_per_m2": -13.9, "asymmetry": 0.0}, "Sn3": {"Vzz_1e21_V_per_m2": 9.3, "asymmetry": 0.94}}}, "structure": {"cell": {"a": 4.579, "c": 12.072}, "sites": [["Sr", "2g", 0, 0.5, 0.2518], ["Mg", "1a", 0, 0, 0], ["Au", "1b", 0.5, 0.5, 0], ["Au", "2g", 0, 0.5, 0.6381], ["Sn", "1c", 0.5, 0.5, 0.5], ["Sn", "1d", 0, 0, 0.5], ["Sn", "2g", 0, 0.5, 0.8605]], "relaxed_in": "r²SCAN", "starting_structure": "a calculated one from the Alexandria database"}, "ground_state": {"method": "r²SCAN", "program": "dft", "energy_above_hull_meV_per_atom": 42, "magnetic_order": "none"}, "notes_on_the_results": {"notes": ["By Löwdin's projections in the DFT code, Au1's d orbitals hold 9.69 electrons, and dxy + dx²−y² − (dxz + dyz)/2 − dz² is +0.03, with z along the axis of Vzz; Au2's d orbitals hold 9.62 electrons, and dxy + dx²−y² − (dxz + dyz)/2 − dz² is +0.01, with z along the axis of Vzz. These counts move charge from anions to cations, so they compare only between sites with like neighbours, and to about 0.03 electron. A positive imbalance makes Vzz more positive, but uneven p orbitals, which aren't counted, often outweigh it.", "The gradient at Au1 and Au2 is less sure than the known error says. Those of linear gold(I) were 11 to 38% too small, and those of square-planar gold(III) up to 1.9 mm/s off, most of all where the measured one is near zero.", "At Sr, Mg, Sn1, Sn2 and Sn3, a coarser mesh of k-points may change the gradient by up to a quarter, or by 0.04 × 10²¹ V/m² where it is small.", "Where the asymmetry is near 1, Vzz's sign and axis say little."]}, "run_times": {"this_property": ["r²SCAN single point with electric field gradients (10 atoms, 1,568 k-points): 85 s on 4 vCPUs (Intel Xeon).", "r²SCAN single point with electric field gradients on a coarser k-mesh as a check (10 atoms, 726 k-points): 44 s on 4 vCPUs (Intel Xeon).", "r²SCAN single point (10 atoms, 384 k-points): 43 s on 4 vCPUs (AMD EPYC).", "Together these used 11 vCPU-minutes."]}}